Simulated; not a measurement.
{"formula": "Mn3Pd3Au2", "space_group": "Cmmm", "property": "relaxed structure and formation energy", "method": {"name": "r²SCAN", "program": "dft", "known_error": "On magnetic metals in our tests, it missed measured formation enthalpies by 0.08 eV per atom and volumes by 2% on average. Its competing phases and elements may have used any of our builds. Put on one zero, their energies agreed within 0.13 meV per atom in nine of ten, but about one magnetic run in fifty ended in another state."}, "notes": ["A learned potential took the relaxation's first steps, and DFT finished it. No distortion of lower symmetry was looked for, except any that an order of spins or orbitals brings, so the crystal may be unstable against one.", "The values with spin–orbit coupling rest on a further run, with no atom moved and the spins started along c. All the others leave it out.", "The hull is built from a list of measured and predicted phases of these elements, in the same method. Most of those were relaxed by a learned potential and then loosely by DFT, which in a few left the potential's cell as it was.", "In our tests the cohesive energies of 22 transition metals missed by 0.4 eV per atom on average, and a compound carries its elements' errors in proportion.", "The states at the Fermi level are averaged over about 0.1 eV.", "A label such as Mn1 counts that element's sites, in the structure's order.", "The formation energy is relative to antiferromagnetic δ-Mn (lower in r²SCAN than its usual form), fcc Pd (ferromagnetic in r²SCAN, unlike the real metal; the moments lower that metal by about 10 meV per Pd atom) and fcc Au.", "Our list of phases has no other structure of this formula, so none was compared.", "r²SCAN can give a metal moments that are too large, or that the real one lacks, and can choose the wrong order.", "r²SCAN's large moments on Mn made several metals' volumes over 5% too large in our tests."], "caution": "Some of these results are doubtful; see the notes after them.", "structure": {"cell": {"a": 7.778, "b": 7.909, "c": 4.031}, "sites": [["Mn", "2a", 0, 0, 0], ["Mn", "4j", 0, 0.2682, 0.5], ["Pd", "2b", 0.5, 0, 0], ["Pd", "4h", 0.2299, 0, 0.5], ["Au", "4e", 0.25, 0.25, 0]], "relaxed_in": "r²SCAN", "before_relaxation": {"source": "a calculated one, made by putting other elements into a structure from the Materials Project or the Crystallography Open Database and relaxing it with the learned potential PET-OMat", "space_group": "Cmmm", "cell": {"a": 7.643, "b": 8.008, "c": 4.125}, "sites": [["Mn", "2a", 0, 0, 0], ["Mn", "4j", 0, 0.2771, 0.5], ["Pd", "2b", 0.5, 0, 0], ["Pd", "4h", 0.2208, 0, 0.5], ["Au", "4e", 0.25, 0.25, 0]]}}, "values": {"formation_energy_eV_per_atom": -0.439, "energy_above_hull_meV_per_atom": 12, "cohesive_energy_eV_per_atom": 4.04, "band_gap_eV": 0.0, "states_at_fermi_level_per_eV_per_atom": 0.2, "unenhanced_sommerfeld_coefficient_mJ_per_K2_per_mol_of_atoms": 0.48, "density_g_per_cm3": 11.76, "volume_Å3_per_atom": 15.5, "magnetic_order": "ferrimagnetic", "kind_of_order_is_decided_in_this_method": false, "net_moment_μB_per_formula_unit": 5.01, "formation_energy_with_spin_orbit_eV_per_atom": -0.448, "band_gap_with_spin_orbit_eV": 0.0, "states_at_fermi_level_with_spin_orbit_per_eV_per_atom": 0.21, "dimensions_of_bonding": 3, "is_polar": false, "nearest_neighbours_Å": {"Mn–Pd": 2.69, "Mn–Au": 2.77}, "neighbours": {"Mn1": "4 Pd at 2.69 Å, 4 Au at 2.77 Å and 4 Mn at 2.93 Å [cuboctahedron]", "Mn2": "6 Pd (2 at 2.72, 2 at 2.77 and 2 at 2.79 Å), 4 Au at 2.80 Å and 2 Mn at 2.93 Å [cuboctahedron]", "Pd1": "4 Mn at 2.72 Å, 4 Au at 2.77 Å and 4 Pd at 2.91 Å [cuboctahedron]", "Pd2": "6 Mn (2 at 2.69, 2 at 2.77 and 2 at 2.79 Å), 4 Au at 2.83 Å and 2 Pd at 2.91 Å [cuboctahedron]", "Au": "6 Mn (2 at 2.77 and 4 at 2.80 Å) and 6 Pd (2 at 2.77 and 4 at 2.83 Å) [cuboctahedron]"}, "shortest_distances_of_other_pairs_Å": {"Au–Au": 3.89}, "lowest_mixture_of_other_formulas": [{"formula": "Mn11Pd12Au", "space_group": "Pmmm", "share_of_atoms": 0.529, "formation_energy_eV_per_atom": -0.532, "structure_is_from": "our own calculations"}, {"formula": "Mn2Pd3Au3", "space_group": "Cmmm", "share_of_atoms": 0.294, "formation_energy_eV_per_atom": -0.396, "structure_is_from": "our own calculations"}, {"formula": "MnAu2", "space_group": "I4/mmm", "share_of_atoms": 0.176, "formation_energy_eV_per_atom": -0.299, "structure_is_from": "the Materials Project"}], "energy_above_that_mixture_meV_per_atom": 12}, "notes_on_the_results": {"notes": ["The magnetic order is undecided, since the lowest states are too close to rank with confidence.", "Its electrons could fill whole bands, but these overlap the next by at least 1.24 eV."]}, "run_times": {"relaxation_and_ground_state": ["r²SCAN single point, 11 runs (spin-polarised): from 9 s (8 atoms, 64 k-points) to 1.7 min (16 atoms, 192 k-points, light settings) on 4 vCPUs, summing to 6.3 min.", "r²SCAN single point, 9 runs (spin-polarised): from 16 s (16 atoms, 180 k-points, light settings) to 30 s (16 atoms, 192 k-points, light settings) on 16 vCPUs, summing to 2.9 min.", "r²SCAN relaxation, 2 runs (8 atoms, 300 k-points, spin-polarised): 26 s (6 steps) and 41 s (8 steps) on 4 vCPUs (Intel Xeon 6975P-C).", "r²SCAN relaxation, 2 runs (16 atoms, spin-polarised): 23 s (160 k-points, 6 steps) and 37 s (150 k-points, 7 steps) on 16 vCPUs (AMD EPYC).", "r²SCAN relaxation (16 atoms, 400 k-points, spin-polarised, 4 steps): 4 s on one H100 GPU.", "r²SCAN single point with band energies (8 atoms, 800 k-points, bands at 274 k-points, spin-polarised): 91 s on 4 vCPUs (Intel Xeon Platinum 8259CL).", "r²SCAN single point with density of states (8 atoms, 192 k-points, 1,536-point k-mesh for the density of states, spin-polarised): 21 s on 16 vCPUs (AMD EPYC).", "r²SCAN+SOC single point with density of states (8 atoms, 192 k-points, 1,536-point k-mesh for the density of states): 16 s on one H100 GPU.", "Together these used 1.7 vCPU-hours and 21 s of an H100."]}}